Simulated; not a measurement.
{"formula": "SrNi3Sn2", "space_group": "C2/m", "property": "Mössbauer parameters", "of": {"nucleus": "119Sn"}, "method": {"name": "r²SCAN", "program": "dft", "known_error": "In our tests its isomer shifts missed 27 measured ones by 0.12 mm/s on average, and its splittings were typically a quarter off, and too large for tin(II)."}, "notes": ["The parameters are for atoms at rest. Velocities are for the γ ray of 23.87 keV. The splitting has the sign of eQVzz, for the excited level's tabulated quadrupole moment Q of −132 mb (Stone, IAEA, INDC(NDS)-0833, 2021). A site's number counts its element's sites in the structure's order.", "The isomer shift is against CaSnO₃ or SnO₂, from the density at the nucleus by a straight line that is fitted to the measured shifts of 27 sites. How well it ranks similar crystals hasn't been tested.", "Spin–orbit coupling is left out, which can move the gradients at and beside Sn. In our tests it moved some heavy elements' by next to nothing, and Bi's in Bi₂Se₃ by over half."], "caution": "The crystal's structure or ground state is in some doubt; see the notes after the results.", "structure": {"cell": {"a": 16.281, "b": 4.323, "c": 7.566, "beta": 116.55}, "sites": [["Sr", "4i", 0.1535, 0, 0.0937], ["Ni", "4i", 0.0076, 0, 0.6594], ["Ni", "4i", 0.3011, 0, 0.5395], ["Ni", "4i", 0.4146, 0, 0.3811], ["Sn", "4i", 0.1649, 0, 0.615], ["Sn", "4i", 0.474, 0, 0.7784]], "relaxed_in": "r²SCAN", "starting_structure": "a calculated one from the Alexandria database"}, "values": {"sites": {"Sn1": {"isomer_shift_mm_per_s": 1.64, "quadrupole_splitting_mm_per_s": -1.65, "Vzz_1e21_V_per_m2": 19.9, "asymmetry": 0.11, "Vzz_axis": "at 85° to its shortest bond (to Ni)"}, "Sn2": {"isomer_shift_mm_per_s": 1.82, "quadrupole_splitting_mm_per_s": -1.25, "Vzz_1e21_V_per_m2": 15.1, "asymmetry": 0.07, "Vzz_axis": "at 75° to its shortest bond (to Ni)"}}, "mean_isomer_shift_mm_per_s": 1.73}, "ground_state": {"method": "r²SCAN", "program": "dft", "energy_above_hull_meV_per_atom": 71, "magnetic_order": "none"}, "notes_on_the_results": {"notes": ["By Löwdin's projections, Sn1's valence shell holds 1.41 s and 3.11 p electrons, of which the p orbital along the axis of Vzz holds 0.94 electrons, and the two across it 1.09 each on average; Sn2's valence shell holds 1.41 s and 3.02 p electrons, of which the p orbital along the axis of Vzz holds 0.90 electrons, and the two across it 1.06 each on average. These counts move charge from anions to cations, so they compare only between sites with like neighbours, and to about 0.03 electron. In our tests an imbalance of under 0.2 electron followed the gradient poorly. In a few test crystals an s electron was worth about +3.6 mm/s of shift, and a p electron −0.4.", "The remaining notes are on the crystal's structure and ground state.", "Another structure of this formula, one built by analogy with a form of SrNi₃Ge₂, in space group P6_3/mmc, lies 24 meV per atom below the crystal."]}, "run_times": {"this_property": ["r²SCAN single point with electric field gradients, 2 runs (12 atoms): 9 s (384 k-points) and 27 s (972 k-points) on 16 vCPUs (AMD EPYC).", "r²SCAN single point (12 atoms, 384 k-points): 38 s on 16 vCPUs (Intel Xeon).", "Together these used 20 vCPU-minutes."]}}